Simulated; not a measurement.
{"formula": "Co3Ir5", "space_group": "C2/c", "property": "relaxed structure and formation energy", "method": {"name": "r²SCAN", "program": "dft", "known_error": "On magnetic metals in our tests, it missed measured formation enthalpies by 0.08 eV per atom and volumes by 2% on average. Its competing phases and elements may have used any of our builds. Put on one zero, their energies agreed within 0.13 meV per atom in nine of ten, but about one magnetic run in fifty ended in another state."}, "notes": ["A learned potential took the relaxation's first steps, and DFT finished it. No distortion of lower symmetry was looked for, except any that an order of spins or orbitals brings, so the crystal may be unstable against one.", "The values with spin–orbit coupling rest on a further run, with no atom moved and the spins started along c. All the others leave it out.", "The hull is built from a list of measured and predicted phases of these elements, in the same method. Most of those were relaxed by a learned potential and then loosely by DFT, which in a few left the potential's cell as it was.", "In our tests the cohesive energies of 22 transition metals missed by 0.4 eV per atom on average, and a compound carries its elements' errors in proportion.", "The states at the Fermi level are averaged over about 0.1 eV.", "A label such as Co1 counts that element's sites, in the structure's order.", "The formation energy is relative to ferromagnetic fcc Co (lower in r²SCAN than its usual form) and fcc Ir.", "Our list of phases has no other structure of this formula, so none was compared.", "r²SCAN puts the magnetic metals Cr, Fe and Co too low in energy beside many of their compounds, so one that has been made can seem unstable, most of all where that element is among its competing phases. In our tests, the formation energies of CoSb, Co₂P, Zr₂Co, HfCo₂, FeGe, FeSi and Cr₃Si lay about 0.1 to 0.2 eV per atom above measured ones, but those of Pt's alloys with Cr or Fe (CrPt₃, FePt, FePt₃ and Fe₃Pt) lay about as far below.", "r²SCAN can give a metal moments that are too large, or that the real one lacks, and can choose the wrong order."], "values": {"formation_energy_eV_per_atom": 0.042, "energy_above_hull_meV_per_atom": 42, "cohesive_energy_eV_per_atom": 6.18, "band_gap_eV": 0.0, "states_at_fermi_level_per_eV_per_atom": 0.89, "unenhanced_sommerfeld_coefficient_mJ_per_K2_per_mol_of_atoms": 2.1, "density_g_per_cm3": 17.97, "volume_Å3_per_atom": 13.14, "magnetic_order": "ferromagnetic", "kind_of_order_is_decided_in_this_method": true, "net_moment_μB_per_formula_unit": 7.53, "formation_energy_with_spin_orbit_eV_per_atom": 0.036, "band_gap_with_spin_orbit_eV": 0.0, "states_at_fermi_level_with_spin_orbit_per_eV_per_atom": 0.94, "dimensions_of_bonding": 3, "is_polar": false, "nearest_neighbours_Å": {"Co–Ir": 2.59, "Ir–Ir": 2.62}, "neighbours": {"Co1": "8 Ir at 2.59 to 2.67 Å and 4 Co (2 at 2.63 and 2 at 2.64 Å) [anticuboctahedron]", "Co2": "9 Ir at 2.59 to 2.71 Å and 3 Co (1 at 2.61, 1 at 2.63 and 1 at 2.64 Å) [anticuboctahedron]", "Ir1": "8 Ir at 2.62 to 2.70 Å and 4 Co (2 at 2.67 and 2 at 2.68 Å) [anticuboctahedron]", "Ir2": "6 Co at 2.59 to 2.68 Å and 6 Ir at 2.64 to 2.70 Å [anticuboctahedron]", "Ir3": "5 Co at 2.61 to 2.71 Å and 7 Ir at 2.63 to 2.70 Å [anticuboctahedron]"}, "lowest_mixture_of_other_formulas": [{"formula": "Ir", "share_of_atoms": 0.625}, {"formula": "Co", "share_of_atoms": 0.375}], "energy_above_that_mixture_meV_per_atom": 42}, "structure": {"cell": {"a": 10.066, "b": 9.259, "c": 5.029, "beta": 116.16}, "sites": [["Co", "4e", 0, 0.0432, 0.25], ["Co", "8f", 0.1248, 0.289, 0.4964], ["Ir", "4e", 0, 0.5405, 0.25], ["Ir", "8f", 0.1223, 0.207, 0.0025], ["Ir", "8f", 0.2457, 0.0416, 0.7451]], "relaxed_in": "r²SCAN", "before_relaxation": {"source": "a calculated one from the Alexandria database", "space_group": "C2/c", "cell": {"a": 10.106, "b": 9.301, "c": 5.054, "beta": 116.11}, "sites": [["Co", "4e", 0, 0.0436, 0.25], ["Co", "8f", 0.1249, 0.2892, 0.4978], ["Ir", "4e", 0, 0.5408, 0.25], ["Ir", "8f", 0.1224, 0.2073, 0.0028], ["Ir", "8f", 0.2449, 0.0428, 0.7424]]}}, "notes_on_the_results": {"notes": ["The relaxed crystal is itself among the listed phases, one from Alexandria."]}, "run_times": {"relaxation_and_ground_state": ["The learned potential PET-OMat, first guess at the structure, which DFT may not use (16 atoms): 10 s on 4 vCPUs (AMD EPYC).", "r²SCAN single point, 5 runs (16 atoms): from 25 s (45 k-points, spin-polarised) to 94 s (245 k-points, spin-polarised, light settings) on 4 vCPUs, summing to 4.4 min.", "r²SCAN single point, 15 runs (spin-polarised): from 20 s (16 atoms, 245 k-points, light settings) to 1.8 min (32 atoms, 240 k-points) on 16 vCPUs, summing to 14 min.", "r²SCAN relaxation, 4 runs (spin-polarised): from 37 s (16 atoms, 196 k-points, 5 steps) to 73 s (32 atoms, 96 k-points, 5 steps) on 16 vCPUs (AMD EPYC), summing to 3.3 min.", "r²SCAN relaxation (32 atoms, 96 k-points, spin-polarised, 6 steps): 6 s on one H100 GPU.", "r²SCAN single point (16 atoms, 245 k-points, spin-polarised, light settings): 2.1 min on 4 vCPUs (AMD EPYC).", "r²SCAN single point with band energies (16 atoms, 480 k-points, bands at 160 k-points, spin-polarised): 5 s on one H100 GPU.", "r²SCAN single point with band energies (16 atoms, 480 k-points, bands at 160 k-points, spin-polarised): 57 s on 16 vCPUs (AMD EPYC).", "r²SCAN single point with density of states (16 atoms, 90 k-points, 720-point k-mesh for the density of states, spin-polarised): 27 s on 16 vCPUs (AMD EPYC).", "r²SCAN+SOC single point with density of states (16 atoms, 90 k-points, 720-point k-mesh for the density of states): 7.8 min on 16 vCPUs (AMD EPYC).", "Together these used 7.5 vCPU-hours and 11 s of an H100."]}}